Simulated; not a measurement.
{"formula": "Sc3GaO6", "space_group": "R-3", "property": "point defect", "of": {"defect": "Sm on Sc's site"}, "method": {"name": "HSE06 supercell at one k-point, with the atoms held where r²SCAN left them after a search in PBEsol, and corrected for its size, with the 4f electrons of Sm held in the core, as many as Sm³⁺ has", "program": "VASP 6.6.1, with our DFT code for the band gap and the permittivities, and pydefect 0.10.1 for the correction", "known_error": "This sort of defect wasn't checked systematically, but donors' levels deeper than 0.1 eV were 0.3 eV from measured ones on average, and anion vacancies' 0.5 eV; any level at which the 4f shell of Sm gains or loses an electron is missing, and so is any charge that needs one; it binds localised holes less deeply than our study in r²SCAN, by up to 2 eV in the widest gaps."}, "notes": ["Charges from +2 to −2 were calculated, in a supercell of 80 atoms whose images lie 10.2 Å apart. There, at one mean-value k-point, away from Γ, VASP relaxed 14 defect structures with PBEsol, and then, with r²SCAN, the best at each charge that the defect held. A relaxation stops, often at its first step in the second functional, once it is predicted to gain under 4 meV more in the first or 8 meV in the second, and that gain is counted. One that runs out of steps may have up to 50 meV left. The size correction (after Kumagai and Oba) uses a static permittivity of 12.9 to 14.4 by axis.", "An electron that might trap itself beside it wasn't sought.", "The remaining notes are on the crystal's structure and ground state.", "The gap in r²SCAN is typically 20 to 30% too narrow, by our tests."], "caution": "Some of these results are doubtful; see the notes after them.", "values": {"stable_charges": null, "transition_levels": null}, "structure": {"cell": {"a": 8.773, "c": 10.228}, "sites": [["Sc", "18f", 0.0421, 0.2673, 0.2057], ["Ga", "3a", 0, 0, 0], ["Ga", "3b", 0, 0, 0.5], ["O", "18f", 0.0253, 0.2077, 0.4006], ["O", "18f", 0.0272, 0.1867, 0.8791]], "relaxed_in": "r²SCAN", "starting_structure": "a calculated one from the Alexandria database"}, "ground_state": {"method": "r²SCAN", "program": "our DFT code", "energy_above_hull_meV_per_atom": 11, "magnetic_order": "none"}, "notes_on_the_results": {"notes": ["VASP then ran HSE06 on three of the defect's structures and on the perfect cell, with the atoms held. Those are the states that were stable in r²SCAN or might become so, and the hybrid hasn't tested any other charge. The valence-band top is the perfect cell's highest level, moved by r²SCAN's step from its k-point to the true top, and the gap of 6.3 eV is HSE06's by our DFT code.", "Its levels in HSE06 aren't settled, since the study in r²SCAN, with self-interaction taken out, traps a hole on it, and the hybrid binds it less than that study does, and by under 0.6 eV if at all, on a structure from that study.", "Counting from the valence-band top, the study from r²SCAN's energies, in the same gap, has (+1/0) at 0.62 eV. That study's energy at a charge of +1 isn't plain r²SCAN's, whose self-interaction tends to spread a carrier. The trapped hole's energy is taken from its orbital, as calculated in the same structure without that carrier.", "These further numbers aren't settled. By HSE06's own states, at +2, +1 and 0, (+2/+1) lies 0.22 eV above the valence-band top, and (+1/0) lies 0.30 eV above the valence-band top.", "The remaining notes are on the crystal's structure and ground state.", "Learned potentials relaxed some other structures of this formula and put them higher, and DFT didn't calculate them, so one may still be lower."]}, "run_times": {"this_property": ["Our DFT code, r²SCAN single point (20 atoms, 54 k-points): 9 s on 4 vCPUs (Intel Xeon Platinum 8259CL).", "Our DFT code, HSE06 single point with band energies (20 atoms, 3×3×3 k-mesh, bands at 4 k-points): 95 s on 16 vCPUs (Intel Xeon).", "Our DFT code, r²SCAN single point with band energies (20 atoms, 81 k-points, bands at 4 k-points): 8 s on 4 vCPUs (Intel Xeon 6975P-C).", "Our DFT code, r²SCAN DFPT Γ-point phonons, permittivity and Born charges with their ground state (20 atoms, 54 k-points, further k-points of its own for the field's response): 75 s on 4 vCPUs (AMD EPYC 9R45).", "pydefect, finite-size charge corrections, 24 runs: 2 to 4 s each on 4 vCPUs, summing to 60 s.", "Its runs, timed or not, include those on the perfect crystal, and the semilocal search for the defect's structures."]}}